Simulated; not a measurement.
{"step": "CHC(CF3)(O)O* → CF3C(O)O* + CH*", "face": "Ir(100)", "about": "Part of a network of reactions for the thermal atomic layer deposition of Ir on itself. The slab was cut from the crystal at rev-vdW-DF2's lattice (a = 3.859 Å), and is 7.7 Å thick, with its lowest 60% of atoms held. In rev-vdW-DF2 its surface energy is 22% above that of the lowest face that was tried, (111). In rev-vdW-DF2's tests of this slab with Cl, CO and an adatom, a finer k-mesh than the energies' moved an energy of adsorption by up to 0.009 eV (0.5%), a wider cell (where the site was the same) by 0.02 eV (0.9%), and more held layers by 0.06 eV (3.3%), where the percentages are of those energies' mean size. This face is as it was cut. A real clean Ir(100) takes on a denser, nearly hexagonal top layer, which many adsorbates undo, and which wasn't calculated.", "method": "Plane-wave PAW DFT in our DFT code. rev-vdW-DF2 made the structures and vibrations, from starts that learned potentials proposed, and r²SCAN+rVV10, optB88-vdW and RPBE are single points on those structures. optB88-vdW is close kin to rev-vdW-DF2, so their agreement shows little, and RPBE has no dispersion, so it binds large fragments too weakly. A star marks what is adsorbed. Each fragment is alone in its cell on a clean face, where a film that grows is crowded and rough. Energies are electronic, with no zero-point energy unless they say so. The slab is Ir80, with its lowest 48 atoms held, in a cell of 1.19 nm² by 25 Å, with a dipole correction. Its k-mesh is 2×2 shifted for structures and 3×3 shifted for energies, which are extrapolated from a Gaussian smearing of 0.2 eV. Each energy had a search for lower electronic states. rev-vdW-DF2's also tested for a magnet, and the other methods have spin only where it found one. Wavenumbers are with the slab held still, so by the reduced mass the stretch of a bond to one of its atoms is too low, by up to about half where that atom is much the lighter. Reactants and products are each at their lowest found, and apart, from runs that aren't among those timed here. Atoms count as bonded within 1.22 times the sum of their covalent radii plus 0.1 Å, and hollows of different stacking aren't told apart.", "search": "The learned potential PET-MAD began 18 scans and 40 guesses with the bonds half made, and refined the lowest, which it also tried at 24 other places. Another learned potential climbed from 32 copies of the lowest tops. DFT tried 2 of the lowest paths, and a lower one may exist. Moves between sites and conformers are taken to be faster than the step. One calculator jumped between all these structures, which is the likely cause of any warning on its trajectory's energy.", "known_errors": ["Against 15 barriers of small molecules on Ru, Rh, Ir and NiAl, derived from measurements (three are those of functionals that match molecular beams, one of them RPBE), the mean absolute error was 0.41 eV (46% of the mean size) in rev-vdW-DF2, 0.50 (55%) in r²SCAN+rVV10, 0.35 (39%) in optB88-vdW and 0.16 (18%) in RPBE. On average rev-vdW-DF2 put the 7 from the gas 0.56 eV (77%) too low, the 5 splittings on the surface 0.29 eV (31%) too low and the 3 recombinations 0.28 eV (22%) too high. In rev-vdW-DF2, 29 differences between them of over 0.2 eV (0.87 on average) were 58% off, and 86% had the right sign. So rev-vdW-DF2 missed our pass mark (0.2 eV and 25%, with differences under 50% off and 85% right in sign). RPBE met it. Trends between faces are barely tested. No measured case had a halogen, a precursor or a large ligand, or was on Mo or a silicide.", "A random 162 steps were searched again on PET-MAD alone, about three times as hard and from another seed. In rev-vdW-DF2 its top was over 0.1 eV lower (about 14% of a typical barrier) in 24, and that much higher in 11. Only 10 of the lower ones were converged saddles that lead to the products, and those were at most 0.5 eV lower.", "As a test of the program alone, VASP made r²SCAN+rVV10 single points on the same structures for 1099 steps of smaller fragments without spin. Its barriers differed from our DFT code's by a mean 0.004 eV (0.6% of their mean size), and by at most 0.03."], "outcome": "The top is a saddle that was converged on DFT's forces, with a negative curvature along its mode. DFT relaxations from its two sides gave the structures before and after it. Those could stop at 0.05 eV/Å, so either may be a shelf and no true minimum.", "top_above_the_reactants_eV": {"rev-vdW-DF2": 0.57, "r²SCAN+rVV10": 0.65, "optB88-vdW": 0.57, "RPBE": 0.46, "range": "0.19 eV, 34% of their mean size (0.08 eV without RPBE)"}, "reaction_energy_eV": {"rev-vdW-DF2": -1.18, "r²SCAN+rVV10": -1.23, "optB88-vdW": -1.13, "RPBE": -1.54, "range": "0.41 eV, 32% of their mean size (0.10 eV without RPBE)", "signs": "agree"}, "rates": {"about": "By transition-state theory, at kT/h over the highest in free energy of the top and the two sides, with no tunnelling, diffusion or count of equivalent paths. Where two fragments meet, a constant is per site, and is to be multiplied by both coverages. The adsorbate's atoms vibrate harmonically on a rigid slab, with imaginary modes and those under 50 cm⁻¹ raised to that, which understates the entropy of what is loosely bound.", "°C": [200, 300, 400], "forward": {"rev-vdW-DF2_zero_point_change_to_the_top_eV": -0.07, "rev-vdW-DF2_prefactor_over_the_top_at_300_°C_per_s": "1.9e+13", "log10_rate_constant_per_s": {"rev-vdW-DF2": [7.8, 8.9, 9.6], "r²SCAN+rVV10": [7.0, 8.2, 9.0], "optB88-vdW": [7.9, 8.9, 9.6], "RPBE": [9.1, 9.9, 10.5], "range": [2.1, 1.7, 1.5], "range_without_RPBE": [0.9, 0.7, 0.6]}}, "backward": {"rev-vdW-DF2_zero_point_change_to_the_top_eV": -0.04, "rev-vdW-DF2_prefactor_over_the_top_at_300_°C_per_s": "1.6e+12", "log10_rate_constant_per_s": {"rev-vdW-DF2": [-6.1, -2.9, -0.6], "r²SCAN+rVV10": [-7.4, -4.0, -1.5], "optB88-vdW": [-5.5, -2.4, -0.2], "RPBE": [-8.7, -5.0, -2.4], "range": [3.2, 2.6, 2.2], "range_without_RPBE": [1.9, 1.6, 1.3]}}}, "in_rev-vdW-DF2": {"apart": {"CHC(CF3)(O)O*": "C to 2 Ir; O to 1 Ir; O to 2 Ir", "CH*": "C to 4 Ir", "CF3C(O)O*": "O to 1 Ir (×2)"}, "along_the_path": {"before": {"eV_against_the_top_on_the_structures_mesh": -0.53, "parting_C1–C3_Å": 1.56, "bonded": "C to 2 Ir; O to 1 Ir (×2)"}, "top": {"eV_against_the_top_on_the_structures_mesh": 0.0, "parting_C1–C3_Å": 2.06, "bonded": "C to 2 Ir; O to 1 Ir (×2)"}, "after": {"eV_against_the_top_on_the_structures_mesh": -1.72, "parting_C1–C3_Å": 4.48, "bonded": "C to 4 Ir; O to 1 Ir (×2)"}}, "at_the_top": {"bonds_to_the_slab_Å": {"C1–Ir(s)": [2.0, 2.0], "O4–Ir(s)": [2.0], "O5–Ir(s)": [2.0]}, "own_bonds_Å": {"C1–H2": 1.1, "C3–O4": 1.32, "C3–O5": 1.32, "C3–C6": 1.55, "C6–F7": 1.35, "C6–F8": 1.35, "C6–F9": 1.35}, "bader_charge_e": -0.97, "bader_charges_e": {"C1": -0.37, "H2": 0.1, "C3": 1.34, "O4": -0.99, "O5": -0.99, "C6": 1.8, "F7": -0.62, "F8": -0.62, "F9": -0.61}, "work_function_eV": {"clean": 5.81, "with_it": 6.06}, "d_band_centre_of_the_bonded_atoms_when_clean_eV": -2.02, "largest_move_of_a_slab_atom_Å": 0.11, "wavenumbers_cm-1": "599i 53 58 65 156 159 199 223 317 344 437 440 500 512 543 610 666 687 715 795 829 1079 1115 1131 1214 1232 2986", "structure_Å": "C1 0.00 0.00 1.54; H2 0.00 0.64 2.44; C3 0.00 -1.86 2.42; O4 -1.15 -2.38 2.02; O5 1.15 -2.38 2.02; C6 0.00 -1.53 3.93; F7 1.09 -0.81 4.26; F8 -1.09 -0.81 4.26; F9 0.00 -2.66 4.66; Ir(s) -1.36 0.07 0.08; Ir(s) 1.36 0.07 0.08; Ir(s) -1.43 -2.74 0.08; Ir(s) 1.43 -2.74 0.08"}}, "run_times": ["a search for a fragment's poses with the learned potential PET-MAD (89 atoms): 782 s on 16 vCPUs (Intel Xeon).", "a search for a step's saddles with the learned potential PET-MAD (89 atoms): 877 s on 16 vCPUs (AMD EPYC).", "rev-vdW-DF2 search for a saddle and its ends in our DFT code, with the learned potential PET-MAD choosing the steps (89 atoms): 1,086 s on 16 vCPUs (Intel Xeon).", "rev-vdW-DF2 relaxation of a slab in our DFT code (80 atoms): 58 s on 16 vCPUs (Intel Xeon).", "rev-vdW-DF2 single point on a slab in our DFT code, with a search for lower electronic states, 3 runs (80 to 89 atoms): 29 to 1,070 s each on 16 vCPUs (AMD EPYC, Intel Xeon).", "r²SCAN+rVV10 single point on a slab in our DFT code, with a search for lower electronic states, 2 runs (80 to 89 atoms): 193 to 296 s each on 16 vCPUs (AMD EPYC).", "optB88-vdW single point on a slab in our DFT code, with a search for lower electronic states, 2 runs (80 to 89 atoms): 49 to 255 s each on 16 vCPUs (AMD EPYC, Intel Xeon).", "RPBE single point on a slab in our DFT code, with a search for lower electronic states, 2 runs (80 to 89 atoms): 56 to 122 s each on 16 vCPUs (AMD EPYC, Intel Xeon).", "searches for saddles and their ends with a learned potential, and not DFT (89 atoms): 22 s on one shared H100.", "rev-vdW-DF2 force constants of an adsorbate by finite differences in our DFT code, 2 runs (89 atoms): 419 to 1,882 s each on 16 vCPUs (AMD EPYC, Intel Xeon)."]}